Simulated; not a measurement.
{"formula": "Cu2CrSe4", "space_group": "I-42m", "property": "refractive index and optical absorption", "method": {"name": "r²SCAN+rVV10 by independent particles, moved to HSE06's gap, without excitons, local fields, phonons or spin–orbit coupling", "program": "dft"}, "notes": ["The onsets share the error of HSE06's gap. In our tests on eight compounds of Cr, Fe, Co or Ni without moments, HSE06's gap was always wider than the measured one, by 0.5 to 2.3 eV, about as much as it lay above plain r²SCAN's.", "Coordinates of k are in the reciprocal axes of the conventional cell.", "The remaining notes are on the crystal's structure and ground state.", "r²SCAN+rVV10 puts Cu's and Ag's filled d levels too high, so such a compound's gap is typically 0.6 to 1.1 eV too narrow, and can close."], "caution": "Some of these results are doubtful; see the notes after them.", "values": {"refractive_index_at_long_wavelengths": 3.39, "electronic_permittivity": 11.5, "refractive_index_at_589_nm": 3.49, "refractive_index_at_589_nm_by_polarisation": {"across c": 3.7, "along c": 3.07}, "birefringence_at_long_wavelengths": 0.236, "birefringence_at_589_nm": 0.626, "abbe_number": null, "onset_of_direct_absorption_at_1_per_μm_eV": 1.16, "onset_above_band_gap_eV": 0.29, "onset_of_direct_absorption_at_10_per_μm_eV": 1.5, "direct_absorption_at_589_nm_per_μm": 38, "efficiency_of_an_ideal_solar_cell_0.5_μm_thick_by_direct_absorption_percent": 22.2}, "structure": {"cell": {"a": 5.379, "c": 10.548}, "sites": [["Cu", "4c", 0, 0.5, 0], ["Cr", "2a", 0, 0, 0], ["Se", "8i", 0.2344, 0.2344, 0.132]], "relaxed_in": "r²SCAN+rVV10", "starting_structure": "a guess, made by putting other elements into another crystal's structure, and relaxing or resizing it with learned potentials"}, "ground_state": {"method": "r²SCAN+rVV10", "program": "dft", "energy_above_hull_meV_per_atom": 144, "magnetic_order": "none"}, "notes_on_the_results": {"notes": ["The shift to HSE06's gap, of 0.56 eV, is probably set by d or f levels. It would then be false for the other transitions, and this spectrum far from the real one.", "Every transition is moved up by 0.56 eV, which makes the least direct gap 1.04 eV, as in HSE06. The band gap in HSE06 is 0.87 eV, and without phonons nothing is absorbed between the two.", "The transition across r²SCAN+rVV10's least direct gap, at the zone-boundary point k = (0.5, 0.5, 0), is forbidden or nearly so: its Kane energy 2|p|²/m is under 0.01 eV. No transition at that point up to 3.0 eV higher has a mean Kane energy of 1 eV.", "Some polarisation reaches 1 per μm at 1.14 eV, and at 1.39 eV all of them do, a spread of 0.25 eV. By axis, it is first reached at 1.14 eV across c and 1.39 eV along c.", "Up to 8 eV, the mean ε₂, smoothed, has peaks of 12 at 2.1 eV, 12 at 2.7 eV and 9.2 at 3.7 eV.", "Light of 589 nm lies above the direct gap, so the index there is the real part of a complex one, which we haven't tested and which can change fast with the wavelength. The mean index doesn't rise from 656 nm to 486, where it is 3.84 and 3.33, so it has no Abbe number.", "Sunlight (AM1.5G) offers 52.1 mA/cm² above the band gap of 0.87 eV, of which a film 500 nm thick on a mirror, with no reflection at its front, absorbs 41.7 by direct transitions. With only the radiative loss of a perfect absorber with that gap, a film's efficiency would be 22.2%. That is as uncertain as the absorption near the edge.", "The shift exceeds the gap that it corrects, so the strength of the absorption near the edge is uncertain. Local fields would lower the index and the absorption most for light polarised perpendicular to its layers. In our tests on four layered semiconductors, that index less the one within the layers was 0.2 to 0.6 too high, so a large birefringence may be half the real one, and a small one many times too small or of the wrong sign."], "on_the_method": {"known_error": "In our test on pyrite, in which so large a shift was set by d levels, this method put the edge of absorption over 1 eV too high."}}, "run_times": {"this_property": ["HSE06 single point with band energies (7 atoms, 5×5×5 k-mesh, bands at 5 k-points): 49 s on 16 vCPUs (AMD EPYC).", "HSE06 single point (7 atoms, 5×5×5 k-mesh): 50 s on 16 vCPUs (AMD EPYC).", "r²SCAN+rVV10 single point with independent-particle optics, 2 runs (7 atoms, 200 k-points): 30 s (1 k-point for the optics, 15 empty bands) and 4.4 min (35 empty bands) on 4 vCPUs (AMD EPYC).", "Together these used 46 vCPU-minutes."]}}